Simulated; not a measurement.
{"formula": "Sr2SnS3F2", "space_group": "Pnma", "property": "the gap and the moments in HISS, a hybrid with two range separations", "method": {"name": "a middle-range hybrid, starting from the crystal as relaxed in r²SCAN", "program": "dft", "run_in": "HISS", "in_general": "HISS has exact exchange only at middle range (Lucero et al., 2012). Spin–orbit coupling and zero-point motion are left out. Allowing for those, in our tests it usually beat HSE06 in main-group semiconductors above 1.5 eV (tetrahedral ones mostly within 0.3), copper and silver halides, and wide-gap ionic crystals, though there it stays too narrow. Narrower gaps were too wide, and transition-metal oxides' by up to 3 eV. The DFT code gives the levels and the moments, and our own scripts find the band edges among them.", "caveats": ["The authors of HISS fitted its three parameters partly to the band gaps of a small set of solids, and this crystal may have been among them."]}, "notes": ["The DFT code calculated the crystal as relaxed in r²SCAN, with no atom moved, in HISS, which has exact exchange only at middle range, on PBE: at most 36%, where two electrons are 0.8 Å apart, and none where they meet or are far apart."], "structure": {"cell": {"a": 5.967, "b": 18.898, "c": 5.975}, "sites": [["Sr", "8d", 0.2469, 0.073, -0.0024], ["Sn", "4c", 0.343, 0.25, 0.5727], ["S", "4c", 0.2511, 0.25, -0.0238], ["S", "8d", 0.2571, 0.6326, -0.0137], ["F", "8d", 0.0008, 0.4997, 0.2525]], "relaxed_in": "r²SCAN", "starting_structure": "a measured one from the Crystallography Open Database"}, "values": {"band_gap_by_HISS_in_eV": 3.72, "excess_of_the_least_direct_gap_over_the_band_gap_by_HISS_in_eV": 0}, "notes_on_the_results": {"notes": ["Band gap (HISS): 3.72 eV, direct, at Γ. r²SCAN's own gap is 2.53 eV, and direct."]}, "run_times": {"this_calculation": ["HISS single point with band energies (32 atoms, 18 k-points, bands at 6 k-points): 4.2 min on 32 vCPUs (AMD EPYC)."]}}